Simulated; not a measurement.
{"formula": "CsScVBr6", "space_group": "P312", "property": "effective masses", "method": {"name": "r²SCAN+U+rVV10 without spin–orbit coupling or phonons, as the bare bands' conductivity masses, averaged over each edge's carriers at 300 K", "program": "The DFT code and BoltzTraP2 26.3.1"}, "notes": ["A carrier's mass is the harmonic mean over directions.", "The distance to the next band is the least at one k-point, among the states within 0.1 eV of the edge.", "A density-of-states mass is that of one band with both spins which would hold as many carriers.", "The moments are held in their order, which a real crystal may have lost at 300 K. Another order, even of nearly the same energy, can halve or double a heavy mass.", "Values are capped at 50 mₑ. A heavier mass is only rough, and the interpolation's noise can make it far too light.", "These masses can depend strongly on the U, and with the same U two codes differed by a quarter in one of our tests. Real carriers in such a crystal may hop as small polarons, which are left out.", "The remaining notes are on the crystal's structure and ground state.", "In our tests on five chlorides and bromides, the gap in r²SCAN with a U was up to 1.5 eV too narrow.", "r²SCAN+U+rVV10 can choose the wrong magnetic order, or give one to a crystal that really has none."], "caution": "Some of these results are doubtful; see the notes after them.", "structure": {"cell": {"a": 6.765, "c": 8.223}, "sites": [["Cs", "1a", 0, 0, 0], ["Sc", "1d", "1/3", "2/3", 0.5], ["V", "1f", "2/3", "1/3", 0.5], ["Br", "6l", 0.361, 0.0004, 0.3151]], "relaxed_in": "r²SCAN+U+rVV10 (U = 1 eV on V)", "starting_structure": "a calculated one from the Alexandria database"}, "values": {"electron_mass_mₑ": 18, "electron_masses_by_direction_mₑ": {"in the ab plane": 15, "along c": 33}, "electron_density_of_states_mass_mₑ": 9.9, "effective_density_of_conduction_states_at_300_K_per_cm3": 7.9e+20, "conduction_bottom_at": "Γ", "distance_to_the_next_conduction_band_of_its_spin_eV": 0.0, "distance_to_the_conduction_bottom_of_the_other_spin_eV": 0.02, "hole_mass_mₑ": 34, "hole_masses_by_direction_mₑ": {"in the ab plane": 28, "along c": "over 50"}, "hole_density_of_states_mass_mₑ": 13, "effective_density_of_valence_states_at_300_K_per_cm3": 1.2e+21, "valence_top_at": "M", "distance_to_the_next_valence_band_of_its_spin_eV": 0.0, "distance_to_the_valence_top_of_the_other_spin_eV": 1.59}, "ground_state": {"method": "r²SCAN+U+rVV10", "program": "dft", "energy_above_hull_meV_per_atom": 54, "magnetic_order": "ferromagnetic", "kind_of_order_is_decided_in_this_method": false}, "notes_on_the_results": {"notes": ["Holes, whose edge lies at M: 28.3 mₑ in the ab plane and 57 along c, with a harmonic mean of 34.0. Their density-of-states mass, that of one band with both spins which would hold as many carriers as all their valleys do, is 12.8 mₑ. At the edge's own wavevector, the next band of its spin lies 0.09 eV lower. Among the states within 0.1 eV of the edge, that vertical distance falls to zero. The other spin's edge lies about 1.59 eV lower.", "HSE06 puts the conduction bottom at M, so the electrons' masses may differ from these.", "A check of the slopes at some points suggests that the interpolation makes the holes about 11% too heavy.", "The remaining notes are on the crystal's structure and ground state.", "The magnetic order is undecided, since the lowest states are too close to rank with confidence."], "on_the_method": {"known_error": "We have no test on magnets or on bands as narrow as its electrons' and holes', whose masses depend strongly on the functional and the U, and whose real carriers often hop as small polarons."}}, "run_times": {"this_property": ["r²SCAN+U+rVV10 single point with band energies, 4 runs (9 atoms, 150 k-points, spin-polarised): from 16 s (bands at 27 k-points) to 64 s (bands at 320 k-points) on 16 vCPUs (Intel Xeon), summing to 2.9 min.", "BoltzTraP2, band interpolation and Boltzmann transport (9 atoms, 9 bands, 69 irreducible k-points): 3 s on 4 vCPUs (AMD EPYC).", "Together these used 47 vCPU-minutes."]}}